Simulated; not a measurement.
{"formula": "CaLaMg2Ag4", "space_group": "R-3m", "property": "orbital make-up of the electronic states", "method": {"name": "r²SCAN, with Löwdin's projections of the states", "program": "our DFT code", "known_error": "In our tests on 61 crystals, our DFT code and VASP agreed within 0.05 eV on a centre and 1 point on a share nine times in ten, but another choice of orbitals often changes a share by 10 to 60% of itself, and typically moves a centre by 0.1 eV, or by 0.3 for an early metal's d and 0.7 for a metal's p."}, "notes": ["Our DFT code projects the states on free atoms' orbitals, made orthogonal by Löwdin's method, and our own script averages over energy, so counts and shares are approximate.", "A shell's centre is the mean energy of the middle 80% of its filled states, over all its element's atoms, and its marks are the means around their 10% and 90% points. Its count includes its share of the bonds, so a formally empty shell has one too.", "Energies are from the Fermi level, and states are counted down to −12 eV, or −17 for La 5d. A shell may have gaps between its marks, so its centre is a mean and needn't be a level. Weight in a distant band can pull a mark far out, and the centre too.", "Densities of states are of both spins, and are converged to about 5%, except beside narrow peaks and in dips. Those at the Fermi level are averaged over about 0.1 eV, so beside a steep edge they take in its tail.", "The empty d shell of Ca is projected on for the shares, and not for the counts.", "The d shells of Ca and La are wide enough to take in part of the neighbours' states, so their weight in the filled states and at the Fermi level can be too high.", "The f shell of La is empty in the free atom, so its count is mixed in from other states, and its weight in the filled states and at the Fermi level depends much on the projection."], "caution": "Some of these results are doubtful; see the notes after them.", "values": {"filled_shells": {"La 5d": {"electrons_per_atom": 2.9, "centre_eV": -1.83, "lower_mark_eV": -5.3, "upper_mark_eV": -0.2}, "La 4f": {"electrons_per_atom": 0.1, "centre_eV": -2.21, "lower_mark_eV": -5.3, "upper_mark_eV": -0.1}, "Ag 4d": {"electrons_per_atom": 9.8, "centre_eV": -5.01, "lower_mark_eV": -5.4, "upper_mark_eV": -4.5}}, "states_at_the_fermi_level_per_eV_per_atom": 0.53, "mean_states_per_eV_per_atom_in_ranges_from_the_fermi_level": {"−1.5 to 0 eV": 0.4, "−0.3 to 0 eV": 0.63, "0 to 0.3 eV": 0.47, "0 to 1.5 eV": 0.45}, "shares_at_the_fermi_level_percent": {"La 5d": 35, "Ca 3d": 13, "Ag 4d": 4, "La 4f": 2, "the rest": 46}, "states_at_the_fermi_level_per_eV_per_atom_of_its_element": {"Ca 3d": 0.56, "La 5d": 1.48, "La 4f": 0.1, "Ag 4d": 0.037}}, "structure": {"cell": {"a": 5.088, "c": 24.333}, "sites": [["Ca", "3a", 0, 0, 0], ["La", "3b", 0, 0, 0.5], ["Mg", "6c", 0, 0, 0.2508], ["Ag", "6c", 0, 0, 0.1239], ["Ag", "6c", 0, 0, 0.3708]], "relaxed_in": "r²SCAN", "starting_structure": "a calculated one from the Alexandria database"}, "ground_state": {"method": "r²SCAN", "program": "our DFT code", "energy_above_hull_meV_per_atom": 48, "magnetic_order": "none"}, "notes_on_the_results": {"notes": ["Within 1.5 eV of the Fermi level the density of states, per eV and atom and averaged over about 0.1 eV, is highest (0.70) at +0.45 eV. It stays above half of that from −0.53 to +0.83 eV. Within 1.5 eV of the Fermi level it is lowest (0.26) at +1.05 eV.", "The rest of the states lies in shells that aren't named, such as most elements' outer s, or in no orbital, as between the atoms. At the Fermi level it is so large that the named shells are a poor description. Most metals' empty p shells aren't projected on, so their neighbours' counts and shares take in part of that weight.", "The remaining notes are on the crystal's structure and ground state.", "Started from a learned potential's guess instead, DFT relaxes the crystal into another form, with space group R-3m and 23.51 Å³ per atom, which is 12 meV per atom lower, and which the energy above the hull doesn't count."]}, "run_times": {"this_property": ["Our DFT code, r²SCAN single point with density of states, 2 runs (8 atoms, 8×8×8 k-mesh, 15×15×15 k-mesh for the density of states): 27 s each on 16 vCPUs (AMD EPYC).", "Of these, the runs added for the analysis of the shells (methods run: r²SCAN) used 7.2 vCPU-minutes.", "Of these, the runs added for the analysis of the Fermi level (methods run: r²SCAN) used 7.2 vCPU-minutes.", "A calculation may also rest on runs that weren't added for it."]}}